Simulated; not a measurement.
{"material": "amorphous H₅₀N₁₈Si₁₇C₁₅ at 1.943 g/cm³", "nominal_atomic_percent": {"C": 15.0, "H": 50.0, "N": 18.0, "Si": 17.0}, "how_its_cells_were_made": "Learned potentials (NEPs) cooled 6 melts of about 153 atoms (starting temperature 3700 to 4000 K) at 8.2 to 8.8 K/ps, at the stated density. Of several coolings of each, the amorphous one of lowest energy was annealed by the learned potential PET-MAD. The amorphous ones were 5 from NEP89 and 1 from the NEP fitted to PBEsol. VASP, in r²SCAN+rVV10 without spin, then relaxed each glass's atoms at 0 K. Springs hindered gas molecules from forming while it was hot. The density is an input. So fast a quench leaves far more dangling bonds than a real film has, and the composition may really crystallise or unmix.", "remarks": ["Some of these results are doubtful; see the notes after them."], "cell": "Number 3 of 5. One cell's values scatter about the glass's.", "atoms_in_the_cell": {"C": 23, "H": 78, "N": 28, "Si": 26}, "structure": {"method": "A learned potential's quench, last relaxed in r²SCAN+rVV10 by our DFT code.", "cubic_cell_side_angstrom": 10.808, "positions_angstrom": {"C": [[5.07, 3.26, 0.43], [3.95, 6.42, 9.87], [9.76, 0.53, 2.58], [1.36, 10.58, 7.82], [3.35, 2.61, 6.89], [1.83, 10.65, 0.07], [3.72, 3.89, 7.56], [4.05, 8.43, 6.85], [4.73, 5.59, 2.36], [1.55, 0.02, 6.35], [1.74, 5.39, 4.16], [5.07, 4.52, 5.6], [4.91, 6.86, 3.14], [2.14, 1.55, 3.12], [4.51, 4.78, 6.94], [8.88, 9.6, 6.77], [9.45, 9.66, 10.4], [2.25, 3.01, 2.68], [4.45, 7.8, 10.26], [1.32, 7.09, 6.99], [4.78, 0.46, 8.94], [9.03, 0.22, 6.24], [0.16, 2.6, 0.33]], "H": [[0.96, 0.89, 6.03], [1.2, 6.29, 4.43], [0.78, 2.69, 5.1], [4.21, 2.13, 6.43], [7.31, 8.02, 9.97], [1.22, 9.98, 5.75], [2.5, 9.97, 10.35], [9.84, 9.16, 9.52], [4.76, 5.8, 9.52], [3.33, 4.1, 8.54], [1.93, 4.83, 5.07], [2.0, 9.77, 8.18], [9.56, 0.2, 5.28], [4.87, 4.72, 3.0], [3.27, 7.5, 1.57], [1.27, 8.17, 6.84], [4.33, 10.28, 9.09], [2.91, 1.91, 7.59], [3.48, 5.91, 10.71], [4.8, 0.65, 7.87], [2.62, 2.77, 6.09], [2.14, 6.7, 6.39], [1.5, 9.85, 3.14], [1.44, 1.01, 2.49], [9.63, 0.85, 6.89], [8.86, 9.61, 7.86], [0.48, 2.07, 1.22], [3.2, 6.46, 9.08], [5.48, 5.53, 1.58], [10.18, 9.55, 0.39], [9.35, 0.68, 1.58], [4.52, 2.45, 10.77], [5.12, 5.45, 5.03], [2.7, 5.68, 3.76], [4.46, 3.81, 5.03], [1.67, 10.28, 1.08], [1.01, 8.19, 10.06], [3.64, 8.47, 10.51], [10.1, 1.48, 2.97], [4.12, 7.03, 3.88], [4.55, 7.81, 6.11], [4.14, 1.2, 9.4], [3.75, 5.49, 1.89], [5.13, 7.75, 0.31], [9.75, 8.99, 6.52], [0.89, 10.68, 10.35], [3.68, 7.8, 7.65], [7.36, 10.62, 8.55], [9.69, 1.88, 8.85], [6.5, 5.98, 0.1], [1.58, 6.92, 8.04], [0.32, 10.31, 8.05], [3.98, 10.64, 0.85], [6.85, 8.0, 8.39], [3.22, 8.96, 6.38], [1.76, 1.45, 4.14], [4.57, 3.5, 1.36], [9.35, 10.73, 10.18], [2.59, 0.22, 6.1], [9.24, 2.59, 5.47], [5.83, 6.82, 3.7], [1.6, 0.65, 8.41], [0.31, 1.92, 10.3], [5.01, 8.25, 9.44], [8.98, 0.15, 3.23], [9.9, 2.8, 0.41], [5.01, 4.12, 10.56], [2.21, 8.04, 4.59], [4.78, 5.71, 7.42], [1.1, 2.82, 8.03], [2.59, 3.02, 1.64], [4.99, 7.75, 2.51], [3.07, 3.47, 3.24], [4.74, 9.16, 7.25], [0.17, 9.2, 4.44], [10.58, 10.62, 2.54], [2.27, 0.83, 0.08], [2.47, 3.85, 10.42]], "N": [[7.85, 8.2, 1.68], [10.59, 4.57, 6.5], [9.07, 6.23, 0.13], [7.57, 4.77, 8.89], [7.9, 3.98, 1.1], [9.42, 2.72, 8.35], [2.4, 7.84, 1.96], [7.18, 2.07, 9.83], [6.69, 10.3, 0.19], [6.93, 1.59, 2.0], [10.08, 3.92, 3.43], [0.99, 5.25, 1.34], [7.78, 5.36, 6.05], [5.09, 1.28, 4.03], [8.25, 5.94, 3.05], [10.5, 7.49, 2.35], [6.34, 10.29, 5.91], [7.09, 2.6, 6.81], [9.82, 6.96, 5.15], [3.85, 9.91, 3.89], [6.92, 7.54, 7.48], [0.67, 7.32, 10.46], [7.25, 3.53, 3.96], [0.28, 4.84, 9.37], [9.53, 6.6, 8.07], [4.48, 0.4, 1.53], [7.23, 7.89, 4.76], [6.56, 9.98, 3.14]], "Si": [[8.97, 6.91, 1.75], [3.76, 0.68, 3.07], [7.88, 6.08, 7.68], [6.84, 3.94, 5.65], [7.75, 8.78, 3.32], [6.82, 2.7, 0.67], [10.34, 3.49, 5.13], [6.16, 0.08, 1.69], [6.71, 1.9, 3.71], [2.55, 8.85, 3.41], [6.52, 0.48, 9.57], [0.92, 4.36, 2.86], [7.8, 8.99, 0.15], [10.07, 8.19, 3.91], [8.39, 4.24, 2.83], [7.27, 8.78, 6.26], [7.72, 5.21, 10.63], [10.77, 3.75, 8.04], [5.44, 10.38, 4.44], [7.73, 3.03, 8.45], [1.07, 4.17, 10.76], [7.38, 1.03, 5.87], [10.52, 6.31, 6.62], [10.28, 6.33, 9.65], [1.01, 7.01, 1.34], [8.22, 6.45, 4.75]]}}, "density": {"method": "It's an input.", "g_per_cm3": 1.94}, "pressure": {"method": "The static pressure at that density, in r²SCAN+rVV10 by our DFT code.", "known_error": "It was within 1.5 GPa of VASP's in 19 films. It depends on the quench, and isn't a prediction of a deposited film's stress.", "gpa": 0.4}, "thermal_conductivity": {"method": "Calculated by the harmonic theory of Allen and Feldman, in r²SCAN+rVV10 without spin, by our plane-wave PAW DFT code. That relaxed the cell's atoms again at its volume, to 0.003 eV/Å, and found its force constants by perturbation theory, at 500 eV and the k-point (¼, ¼, ¼). They were interpolated to 4×4×4 wavevectors, with the long-ranged forces of the Born charges. A mode's diffusivity sums its couplings to the others by the heat flux, and we gave that sum's delta function a Gaussian's standard deviation of 1.7 meV, which is four spacings of the lower half of the modes. The modes have Bose–Einstein statistics, and the structure is frozen at every temperature. Anharmonicity, the long free paths of sound waves, any electrons' heat and a film's interfaces are left out.", "known_error": "It failed its check, and can read far too low. For 17 films of silicon nitride, silicon and carbon at room temperature, it gave a median 0.7 of the measured value, and 0.4 to 1.0 for eight in ten. It told them apart no better than one constant does. Hydrogenated silicon came out at a third of the measured value, and a bulk diamond-like carbon at under a tenth. Three carbon films read 0.8 to 1.5 at room temperature, and 0.4 to 0.9 at 100 K.", "at_300_k_w_per_m_k": 0.798, "along_x_y_and_z_at_300_k_w_per_m_k": [0.576, 0.826, 0.991], "by_temperature_w_per_m_k": {"100 K": 0.382, "150 K": 0.545, "200 K": 0.657, "250 K": 0.737, "300 K": 0.798, "400 K": 0.88, "500 K": 0.931, "600 K": 0.963}}, "dielectric_response": {"method": "Perturbation theory in r²SCAN+rVV10 by our DFT code, on a shifted 2×2×2 mesh, with the ions' part from the harmonic modes at Γ. One soft mode can dominate that part in a cell.", "known_error": "These weren't checked against measurements, and defect levels in a quenched cell's gap can inflate them. In 16 cells the electronic constant was a median 7% above that of a method in VASP, and the static one 11%.", "electronic_dielectric_constant": 3.42, "static_dielectric_constant": 5.1, "mean_born_charges_e": {"C": -0.35, "H": -0.01, "N": -2.29, "Si": 2.82}}, "notes_on_the_results": {"remarks": ["At this density 1 of the 6 melts ended with a large hole, or with no network that runs through the cell in all three directions, and is left out.", "The cells together hold free molecules, which a real film might lose: 6 C2H6, 17 CH4."]}, "run_times": ["r²SCAN+rVV10 relaxation, perturbation theory with a field and Allen–Feldman sums in our DFT code (155 atoms): 1,024 s on 16 vCPUs (AMD EPYC)."]}